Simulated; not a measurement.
{"formula": "BaAgZnSb2", "space_group": "I-4m2", "property": "orbital make-up of the electronic states", "method": {"name": "r²SCAN+rVV10, with Löwdin's projections of the states", "program": "our DFT code", "known_error": "In our tests on 61 crystals, our DFT code and VASP agreed within 0.05 eV on a centre and 1 point on a share nine times in ten, but another choice of orbitals often changes a share by 10 to 60% of itself, and typically moves a centre by 0.1 eV, or by 0.3 for an early metal's d and 0.7 for a metal's p."}, "notes": ["Our DFT code projects the states on free atoms' orbitals, made orthogonal by Löwdin's method, and our own script averages over energy, so counts and shares are approximate.", "A shell's centre is the mean energy of the middle 80% of its filled states, over all its element's atoms, and its marks are the means around their 10% and 90% points. Its count includes its share of the bonds, so a formally empty shell has one too.", "In our tests against measurement (in arXiv:1505.05245 and arXiv:2007.11150), r²SCAN put the d states of Zn and Cd 1.6 to 3.2 eV too high.", "Energies are from the Fermi level, and states are counted down to −12 eV, or −17 for Ba 5p, Zn 3d, Sb 5s and Sb 5p. A shell may have gaps between its marks, so its centre is a mean and needn't be a level. Weight in a distant band can pull a mark far out, and the centre too.", "Densities of states are of both spins, and are converged to about 5%, except beside narrow peaks and in dips. Those at the Fermi level are averaged over about 0.1 eV, so beside a steep edge they take in its tail.", "The rest of the states lies in shells that aren't named, such as most elements' outer s, or in no orbital, as between the atoms. Most metals' empty p shells aren't projected on, so their neighbours' counts and shares take in part of that weight.", "The empty d shell of Ba is projected on for the shares, and not for the counts.", "The d shell of Ba is wide enough to take in part of the neighbours' states, so its weight at the Fermi level can be too high.", "These states are calculated without spin–orbit coupling, which would split Ba 5p and Sb 5p."], "structure": {"cell": {"a": 4.533, "c": 13.166}, "sites": [["Ba", "2a", 0, 0, 0], ["Ag", "2c", 0, 0.5, 0.25], ["Zn", "2d", 0, 0.5, 0.75], ["Sb", "4e", 0, 0, 0.3726]], "relaxed_in": "r²SCAN+rVV10", "starting_structure": "a calculated one from the Alexandria database"}, "values": {"filled_shells": {"Ba 5p": {"electrons_per_atom": 6.0, "centre_eV": -13.92, "lower_mark_eV": -14.1, "upper_mark_eV": -13.5}, "Ag 4d": {"electrons_per_atom": 9.8, "centre_eV": -4.97, "lower_mark_eV": -5.5, "upper_mark_eV": -3.6}, "Zn 3d": {"electrons_per_atom": 10.0, "centre_eV": -7.54, "lower_mark_eV": -7.6, "upper_mark_eV": -7.4}, "Sb 5s": {"electrons_per_atom": 1.8, "centre_eV": -9.34, "lower_mark_eV": -10.4, "upper_mark_eV": -4.3}, "Sb 5p": {"electrons_per_atom": 4.4, "centre_eV": -2.61, "lower_mark_eV": -5.6, "upper_mark_eV": -0.5}}, "states_at_the_fermi_level_per_eV_per_atom": 0.34, "mean_states_per_eV_per_atom_in_ranges_from_the_fermi_level": {"−1.5 to 0 eV": 0.42, "−0.3 to 0 eV": 0.44, "0 to 0.3 eV": 0.31, "0 to 1.5 eV": 0.2}, "shares_at_the_fermi_level_percent": {"Sb 5p": 68, "Ba 5d": 13, "Ag 4d": 6, "Sb 5s": 2, "Zn 3d": 1, "the rest": 10}, "states_at_the_fermi_level_per_eV_per_atom_of_its_element": {"Ba 5d": 0.23, "Ag 4d": 0.1, "Zn 3d": 0.011, "Sb 5s": 0.019, "Sb 5p": 0.59}}, "ground_state": {"method": "r²SCAN+rVV10", "program": "our DFT code", "energy_above_hull_meV_per_atom": 86, "magnetic_order": "none"}, "notes_on_the_results": {"notes": ["Within 1.5 eV of the Fermi level the density of states, per eV and atom and averaged over about 0.1 eV, is highest (0.57) at the lower end of that range. Within 1.5 eV of the Fermi level it is lowest (0.13) at +0.80 eV."]}, "run_times": {"this_property": ["Our DFT code, r²SCAN+rVV10 single point with density of states, 2 runs (5 atoms, 8×8×8 k-mesh, 15×15×15 k-mesh for the density of states): 29 to 34 s each on 16 vCPUs (Intel Xeon).", "Of these, the runs added for the analysis of the shells (methods run: r²SCAN+rVV10) used 9.1 vCPU-minutes.", "Of these, the runs added for the analysis of the Fermi level (methods run: r²SCAN+rVV10) used 7.7 vCPU-minutes.", "A calculation may also rest on runs that weren't added for it."]}}